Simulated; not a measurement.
{"formula": "Mo2OF8", "space_group": "C2/m", "property": "relaxed structure and formation energy", "method": {"name": "r²SCAN+U+rVV10 (U = 2.7 eV on Mo)", "program": "dft", "known_error": "On oxides and halides with a U in our tests, it missed measured formation enthalpies by 0.03 eV per atom and volumes by 2% on average; but in 131 F-rich crystals, r²SCAN+rVV10, mostly without a U, made every volume smaller than the measured one, by 6% on average. Its competing phases and elements may have used one too. Put on one zero, their energies agreed within 0.13 meV per atom in nine of ten, but about one magnetic run in fifty ended in another state."}, "notes": ["The hull is built from a list of measured and predicted phases of these elements, in the same method. Most of those were relaxed by a learned potential and then loosely by DFT, which in a few left the potential's cell as it was.", "The energies of the metals with a U, and of O₂, F₂ and Cl₂, each have a shift that is fitted to measured formation enthalpies.", "In our tests on fluorides of Cr and Co, the method favoured the metal's higher valence by about 0.2 eV per metal atom, which bears on the energy above the hull.", "A label such as F1 counts that element's sites, in the structure's order.", "The formation energy is relative to Mo's fitted energy, O₂'s fitted energy and F₂'s fitted energy.", "Our list of phases has no other structure of this formula, so none was compared.", "r²SCAN+U+rVV10 can choose the wrong magnetic order, or give one to a crystal that really has none.", "A U can give moments to a compound with one d electron that really has none, as it does the metal SrVO₃, and VO₂, whose ions really pair."], "caution": "Some of these results are doubtful; see the notes after them.", "structure": {"cell": {"a": 5.839, "b": 8.698, "c": 6.43, "beta": 88.72}, "sites": [["Mo", "4i", 0.1187, 0, 0.2627], ["O", "2a", 0, 0, 0], ["F", "4i", 0.191, 0, 0.5762], ["F", "4i", 0.4207, 0, 0.1902], ["F", "8j", 0.0885, 0.2108, 0.2928]], "relaxed_in": "r²SCAN+U+rVV10 (U = 2.7 eV on Mo)", "before_relaxation": {"source": "a calculated one from the Alexandria database", "space_group": "C2/m", "cell": {"a": 6.464, "b": 9.106, "c": 6.49, "beta": 90.12}, "sites": [["Mo", "4i", 0.1134, 0, 0.2651], ["O", "2a", 0, 0, 0], ["F", "4i", 0.1729, 0, 0.586], ["F", "4i", 0.3922, 0, 0.1942], ["F", "8j", 0.0964, 0.2065, 0.2919]]}}, "values": {"formation_energy_eV_per_atom": -2.495, "energy_above_hull_meV_per_atom": 76, "band_gap_eV": 1.07, "gap_is_direct": false, "least_direct_gap_eV": 1.09, "density_g_per_cm3": 3.66, "volume_Å3_per_atom": 14.84, "magnetic_order": "ferromagnetic", "kind_of_order_is_decided_in_this_method": false, "net_moment_μB_per_formula_unit": 2.0, "dimensions_of_bonding": 1, "is_polar": false, "nearest_neighbours_Å": {"Mo–F": 1.81, "Mo–O": 1.84}, "neighbours": {"Mo": "5 F at 1.81 to 2.07 Å and 1 O at 1.84 Å [MoF₅O octahedron, uneven bonds, angles 73 to 99°]", "O": "2 Mo at 1.84 Å (180° apart)", "F1": "2 Mo at 2.06 and 2.07 Å (107° apart)", "F2": "1 Mo at 1.81 Å", "F3": "1 Mo at 1.85 Å"}, "shortest_distances_of_other_pairs_Å": {"Mo–Mo": 3.32}, "lowest_mixture_of_other_formulas": [{"formula": "MoOF4", "space_group": "P2_1/c", "share_of_atoms": 0.545, "formation_energy_eV_per_atom": -2.475, "structure_is_from": "the Materials Project"}, {"formula": "MoF5", "space_group": "C2/m", "share_of_atoms": 0.273, "formation_energy_eV_per_atom": -2.616, "structure_is_from": "the Materials Project"}, {"formula": "MoF3", "space_group": "R-3c", "share_of_atoms": 0.182, "formation_energy_eV_per_atom": -2.793, "structure_is_from": "the Materials Project"}], "energy_above_that_mixture_meV_per_atom": 76}, "notes_on_the_results": {"notes": ["DFT reaches this structure both by itself and after a learned potential has taken the relaxation's first steps. No distortion of lower symmetry was looked for, except any that an order of spins or orbitals brings, so the crystal may be unstable against one.", "In a separate calculation of its elastic constants at 0 K, a strain lowered the structure's energy, so it came out mechanically unstable. These values are for it undistorted.", "The strongest bonds, judged by their lengths, form chains, and the shortest contact between those is F–F at 2.60 Å.", "The magnetic order is undecided, since the lowest states are too close to rank with confidence.", "Occupations of the d shells' natural orbitals, out of 1 for each spin, with U = 2.7 eV on Mo: Mo, majority 0.71, 0.70, 0.34, 0.32, 0.29 and minority 0.33, 0.31, 0.26, 0.23, 0.20.", "The band gap is indirect, from the zone-boundary point k = (0, 1, 0) to the zone-boundary point k = (0.5, 0.5, 0). Both edges of the gap belong to the majority spin. The least direct gap within one spin lies at a point near k = (0.52, 0, 0.01). Here k is in the reciprocal axes of the conventional cell.", "The gap in r²SCAN+U+rVV10 may be too narrow, but a U on Mo or W can also open a gap in a crystal that is really a metal.", "A U works against bonds between atoms of Mo or W, and favours moments in their place: in our tests with r²SCAN, it removed the pairs of MoO₂'s measured structure, and took the real La₂Mo₂O₇ from 9 to 67 meV per atom above the hull. Here such atoms have moments and lie near enough to bond, so those moments, the structure and any gap may be false, and the crystal may seem more stable than it is."]}, "run_times": {"relaxation_and_ground_state": ["The learned potential PET-MAD, first guess at the structure, which DFT may not use (11 atoms): 17 s on 4 vCPUs (AMD EPYC).", "r²SCAN+U+rVV10 single point, 8 runs (11 atoms): from 6 s (72 k-points, spin-polarised, light settings) to 11 s (96 k-points, spin-polarised, light settings) on 4 vCPUs (AMD EPYC), summing to 69 s.", "r²SCAN+U+rVV10 single point, 19 runs (spin-polarised, light settings): from 5 s (22 atoms, 32 k-points) to 17 s (44 atoms, 24 k-points) on 16 vCPUs, summing to 2.7 min.", "r²SCAN+U+rVV10 relaxation, 12 runs: from 6 s (11 atoms, 45 k-points, spin-polarised, 2 steps) to 26 s (22 atoms, 60 k-points, spin-polarised, 10 steps) on 16 vCPUs (AMD EPYC), summing to 3.1 min.", "r²SCAN+U+rVV10 single point with band energies, 2 runs (11 atoms, 240 k-points, spin-polarised): 13 s (bands at 16 k-points) and 17 s (bands at 137 k-points) on 16 vCPUs (AMD EPYC).", "Together these used 1.8 vCPU-hours."]}}